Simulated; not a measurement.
{"formula": "CaBi2TaO8", "space_group": "Cmmm", "property": "relaxed structure and formation energy", "method": {"name": "r²SCAN", "program": "dft", "known_error": "On oxides and halides in our tests, it missed measured formation enthalpies by 0.07 eV per atom and volumes by 1% on average. Its competing phases and elements may have used any of our builds. Put on one zero, their energies agreed within 0.13 meV per atom in nine of ten, but about one magnetic run in fifty ended in another state."}, "notes": ["A learned potential took the relaxation's first steps, and DFT finished it. No distortion of lower symmetry was looked for, except any that an order of spins or orbitals brings, so the crystal may be unstable against one.", "The values with spin–orbit coupling rest on a further run, with no atom moved. All the others leave it out. In our tests on four compounds of Pb, formation energies lay 0.12 eV per atom below measured enthalpies on average without the coupling, and 0.03 below with it.", "The hull is built from a list of measured and predicted phases of these elements, in the same method. Most of those were relaxed by a learned potential and then loosely by DFT, which in a few left the potential's cell as it was.", "In our tests the cohesive energies of 22 transition metals missed by 0.4 eV per atom on average, and a compound carries its elements' errors in proportion.", "Without spin–orbit coupling, which lowers free atoms of Tl, Pb, Bi and Po, the cohesive energy is too high.", "The states at the Fermi level are averaged over about 0.1 eV.", "A label such as O1 counts that element's sites, in the structure's order.", "The formation energy is relative to fcc Ca, rhombohedral Bi, bcc Ta and O₂ molecules.", "Our list of phases has no other structure of this formula, so none was compared."], "caution": "Some of these results are doubtful; see the notes after them.", "values": {"formation_energy_eV_per_atom": -1.991, "energy_above_hull_meV_per_atom": 96, "cohesive_energy_eV_per_atom": 5.1, "band_gap_eV": 0.0, "states_at_fermi_level_per_eV_per_atom": 0.15, "unenhanced_sommerfeld_coefficient_mJ_per_K2_per_mol_of_atoms": 0.36, "density_g_per_cm3": 7.68, "volume_Å3_per_atom": 13.83, "magnetic_order": "none", "formation_energy_with_spin_orbit_eV_per_atom": -1.908, "band_gap_with_spin_orbit_eV": 0.0, "states_at_fermi_level_with_spin_orbit_per_eV_per_atom": 0.15, "dimensions_of_bonding": 3, "is_polar": false, "nearest_neighbours_Å": {"Ta–O": 1.96, "Bi–O": 2.14, "Ca–O": 2.25}, "neighbours": {"Ca": "6 O (2 at 2.25 and 4 at 2.33 Å) [CaO₆ octahedron, angles 69 to 111°]", "Bi": "6 O (2 at 2.14, 2 at 2.15 and 2 at 2.24 Å) [BiO₆ octahedron, angles 74 to 102°]", "Ta": "6 O (4 at 1.96 and 2 at 2.07 Å) [TaO₆ octahedron, angles 84 to 96°]", "O1": "2 Bi at 2.14 Å and 1 Ca at 2.25 Å", "O2": "1 Ta at 2.07 Å and 2 Bi at 2.24 Å", "O3": "1 Ta at 1.96 Å, 1 Bi at 2.15 Å and 1 Ca at 2.33 Å"}, "shortest_distances_of_other_pairs_Å": {"Bi–Bi": 3.37, "Ca–Ta": 3.39, "Bi–Ta": 3.84, "Ca–Bi": 3.85}, "lowest_mixture_of_other_formulas": [{"formula": "CaBi2Ta2O9", "space_group": "Cmc2_1", "share_of_atoms": 0.583, "formation_energy_eV_per_atom": -2.607, "structure_is_from": "the Materials Project"}, {"formula": "Ca2Bi2O7", "space_group": "Imma", "share_of_atoms": 0.229, "formation_energy_eV_per_atom": -1.86, "structure_is_by_analogy": true}, {"formula": "BiO2", "space_group": "C2/c", "share_of_atoms": 0.125, "formation_energy_eV_per_atom": -1.1, "structure_is_from": "the Materials Project"}, {"formula": "O2", "space_group": "C2/m", "share_of_atoms": 0.062, "formation_energy_eV_per_atom": -0.028, "structure_is_from": "the Materials Project"}], "energy_above_that_mixture_meV_per_atom": 96}, "structure": {"cell": {"a": 6.91, "b": 7.084, "c": 6.778}, "sites": [["Ca", "2a", 0, 0, 0], ["Bi", "4l", 0, 0.5, 0.2516], ["Ta", "2d", 0, 0, 0.5], ["O", "4i", 0, 0.3173, 0], ["O", "4j", 0, 0.2916, 0.5], ["O", "8o", 0.1902, 0, 0.2845]], "relaxed_in": "r²SCAN", "before_relaxation": {"source": "a calculated one from the Alexandria database", "space_group": "Cmmm", "cell": {"a": 7.01, "b": 7.191, "c": 6.851}, "sites": [["Ca", "2a", 0, 0, 0], ["Bi", "4l", 0, 0.5, 0.2519], ["Ta", "2d", 0, 0, 0.5], ["O", "4i", 0, 0.3159, 0], ["O", "4j", 0, 0.2904, 0.5], ["O", "8o", 0.1885, 0, 0.2847]]}}, "notes_on_the_results": {"notes": ["Through its 6 O, Ca shares edges with 2 Ta, and corners with 8 Bi. Through its 6 O, Bi shares edges with 2 Bi, and corners with 4 Ca and 4 Ta. Through its 6 O, Ta shares edges with 2 Ca, and corners with 8 Bi.", "No lower state came from starting with parallel spins.", "By the formula's charges, its Bi has a partly filled s shell, so in the real crystal those ions may split into two valences and open a gap. In our tests BaBiO₃, SrBiO₃ and BiO₂ were metals with one Bi site, but had gaps in lower forms with two."]}, "run_times": {"relaxation_and_ground_state": ["The learned potential PET-MAD, first guess at the structure, which DFT may not use (12 atoms): 14 s on 4 vCPUs (AMD EPYC).", "r²SCAN single point, 5 runs (12 atoms): from 8 s (108 k-points, spin-polarised, light settings) to 26 s (500 k-points) on 4 vCPUs, summing to 79 s.", "r²SCAN relaxation (12 atoms, 256 k-points, 6 steps): 10 s on 16 vCPUs (AMD EPYC).", "r²SCAN single point with band energies (12 atoms, 256 k-points, bands at 214 k-points): 8 s on 16 vCPUs (AMD EPYC).", "r²SCAN single point with density of states (12 atoms, 108 k-points, 864-point k-mesh for the density of states): 7 s on 16 vCPUs (AMD EPYC).", "r²SCAN+SOC single point with density of states (12 atoms, 108 k-points, 864-point k-mesh for the density of states): 23 s on 16 vCPUs (AMD EPYC).", "Together these used 19 vCPU-minutes."]}}